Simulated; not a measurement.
{"series": "Se on N's site in different crystals, at a charge of +1, as a scatterer of heat", "what_changes": "the host, in order of its own conductivity", "about": "These values are gathered from the members' own records, and the series may have further members that aren't given here. A pair of members is compared in the methods that have both. The methods disagree on it if two put it in opposite orders, each by more than any stated margin, and it's otherwise too close to tell if one is within that margin. Signs are counted likewise. A percentage is null where the mean size is within the margin. Agreement between methods doesn't show that they're right.", "quantities": [{"quantity": "the thermal resistivity that 1e20 defects per cm³ add at 300 K, in m K/kW", "methods_and_checks": ["Each value is from VASP's force constants in that method, our T-matrix for one defect, and phono3py's Boltzmann equation, with our own sum over the three lowest branches. HSE06 and PBEsol take part of their force constants from r²SCAN, so the three aren't independent. Scattering by free carriers is left out, and for dopants that give them the measured added resistivity is typically four times r²SCAN's. For other impurities r²SCAN's is typically off by a factor of 1.6, either way. Both missed our pass mark of 1.5. Defects nearly always lower the conductivity, so the tally of signs says little here."], "members": [{"member": "β-Si3N4", "note": "It's at 2c (0.3333, 0.6667, 0.25). Our conductivity of pure β-Si3N4 is 1.5 to 2 times the measured one.", "r²SCAN": 6.24, "HSE06": 6.26, "PBEsol": 7.29}, {"member": "GaN", "r²SCAN": 4.16, "HSE06": 4.07, "PBEsol": 4.39}, {"member": "AlN", "r²SCAN": 4.92, "HSE06": 4.97, "PBEsol": 5.51}], "agreement": {"all methods": {"on_each_member's_sign": {"agree": 3, "disagree": 0}, "on_each_pair's_order": {"agree": 3, "disagree": 0}}, "HSE06 against r²SCAN": {"on_each_member's_sign": {"agree": 3, "disagree": 0}, "on_each_pair's_order": {"agree": 3, "disagree": 0}, "mean_difference": -0.00667, "mean_absolute_difference_as_percent_of_the_mean_size": 1.0, "mean_absolute_difference_in_changes_between_members_as_percent_of_their_mean_size": 6.7}, "PBEsol against r²SCAN": {"on_each_member's_sign": {"agree": 3, "disagree": 0}, "on_each_pair's_order": {"agree": 3, "disagree": 0}, "mean_difference": 0.623, "mean_absolute_difference_as_percent_of_the_mean_size": 12.2, "mean_absolute_difference_in_changes_between_members_as_percent_of_their_mean_size": 39.4}}}, {"quantity": "the fall in the conductivity, as a mean over directions, at 300 K with 1e20 defects per cm³, in per cent", "methods_and_checks": ["Each value is from VASP's force constants in that method, our T-matrix for one defect, and phono3py's Boltzmann equation, with our own sum over the three lowest branches. HSE06 and PBEsol take part of their force constants from r²SCAN, so the three aren't independent. Scattering by free carriers is left out, and for dopants that give them the measured added resistivity is typically four times r²SCAN's. For other impurities r²SCAN's is typically off by a factor of 1.6, either way. Both missed our pass mark of 1.5. Defects nearly always lower the conductivity, so the tally of signs says little here."], "members": [{"member": "β-Si3N4", "note": "It's at 2c (0.3333, 0.6667, 0.25). Our conductivity of pure β-Si3N4 is 1.5 to 2 times the measured one.", "r²SCAN": 56.5, "HSE06": 56.5, "PBEsol": 54.6}, {"member": "GaN", "r²SCAN": 49.6, "HSE06": 48.8, "PBEsol": 49.2}, {"member": "AlN", "r²SCAN": 62.5, "HSE06": 62.4, "PBEsol": 62.9}], "agreement": {"margin": 1.0, "all methods": {"on_each_member's_sign": {"agree": 3, "disagree": 0}, "on_each_pair's_order": {"agree": 3, "disagree": 0}}, "HSE06 against r²SCAN": {"on_each_member's_sign": {"agree": 3, "disagree": 0}, "on_each_pair's_order": {"agree": 3, "disagree": 0}, "mean_difference": -0.3, "mean_absolute_difference_as_percent_of_the_mean_size": 0.5, "mean_absolute_difference_in_changes_between_members_as_percent_of_their_mean_size": 6.2}, "PBEsol against r²SCAN": {"on_each_member's_sign": {"agree": 3, "disagree": 0}, "on_each_pair's_order": {"agree": 3, "disagree": 0}, "mean_difference": -0.633, "mean_absolute_difference_as_percent_of_the_mean_size": 1.6, "mean_absolute_difference_in_changes_between_members_as_percent_of_their_mean_size": 17.8}}}, {"quantity": "the guest's mean stiffness against being moved alone, as a change in per cent from that of the atom that it replaces", "methods_and_checks": ["Each value is from VASP's force constants in that method, our T-matrix for one defect, and phono3py's Boltzmann equation, with our own sum over the three lowest branches. HSE06 and PBEsol take part of their force constants from r²SCAN, so the three aren't independent. Scattering by free carriers is left out, and for dopants that give them the measured added resistivity is typically four times r²SCAN's. For other impurities r²SCAN's is typically off by a factor of 1.6, either way. Both missed our pass mark of 1.5."], "members": [{"member": "β-Si3N4", "note": "It's at 2c (0.3333, 0.6667, 0.25). Our conductivity of pure β-Si3N4 is 1.5 to 2 times the measured one.", "r²SCAN": -24.0, "HSE06": -25.0, "PBEsol": -26.0}, {"member": "GaN", "r²SCAN": -9.0, "HSE06": -9.0, "PBEsol": -9.0}, {"member": "AlN", "r²SCAN": -11.0, "HSE06": -12.0, "PBEsol": -13.0}], "agreement": {"margin": 2.0, "all methods": {"on_each_member's_sign": {"agree": 3, "disagree": 0}, "on_each_pair's_order": {"agree": 2, "disagree": 0, "too_close_to_tell": 1}}, "HSE06 against r²SCAN": {"on_each_member's_sign": {"agree": 3, "disagree": 0}, "on_each_pair's_order": {"agree": 2, "disagree": 0, "too_close_to_tell": 1}, "mean_difference": -0.667, "mean_absolute_difference_as_percent_of_the_mean_size": 4.5, "mean_absolute_difference_in_changes_between_members_as_percent_of_their_mean_size": 6.7}, "PBEsol against r²SCAN": {"on_each_member's_sign": {"agree": 3, "disagree": 0}, "on_each_pair's_order": {"agree": 2, "disagree": 0, "too_close_to_tell": 1}, "mean_difference": -1.33, "mean_absolute_difference_as_percent_of_the_mean_size": 9.1, "mean_absolute_difference_in_changes_between_members_as_percent_of_their_mean_size": 13.3}}}]}